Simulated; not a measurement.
{"formula": "PdCu12Au3", "space_group": "P4/mmm", "property": "orbital make-up of the electronic states", "method": {"name": "r²SCAN, with Löwdin's projections of the states", "program": "our DFT code", "known_error": "In our tests on 61 crystals, our DFT code and VASP agreed within 0.05 eV on a centre and 1 point on a share nine times in ten, but another choice of orbitals often changes a share by 10 to 60% of itself, and typically moves a centre by 0.1 eV, or by 0.3 for an early metal's d and 0.7 for a metal's p."}, "notes": ["Our DFT code projects the states on free atoms' orbitals, made orthogonal by Löwdin's method, and our own script averages over energy, so counts and shares are approximate.", "A shell's centre is the mean energy of the middle 80% of its filled states, over all its element's atoms, and its marks are the means around their 10% and 90% points. Its count includes its share of the bonds, so a formally empty shell has one too.", "Energies are from the Fermi level, and states are counted down to −12 eV. A shell may have gaps between its marks, so its centre is a mean and needn't be a level. Weight in a distant band can pull a mark far out, and the centre too.", "Densities of states are of both spins, and are converged to about 5%, except beside narrow peaks and in dips. Those at the Fermi level are averaged over about 0.1 eV, so beside a steep edge they take in its tail.", "These states are calculated without spin–orbit coupling, which would split Au 5d."], "caution": "Some of these results are doubtful; see the notes after them.", "structure": {"cell": {"a": 3.728, "c": 14.793}, "sites": [["Pd", "1a", 0, 0, 0], ["Cu", "1c", 0.5, 0.5, 0], ["Cu", "1d", 0.5, 0.5, 0.5], ["Cu", "2h", 0.5, 0.5, 0.2468], ["Cu", "4i", 0, 0.5, 0.1213], ["Cu", "4i", 0, 0.5, 0.3736], ["Au", "1b", 0, 0, 0.5], ["Au", "2g", 0, 0, 0.2475]], "relaxed_in": "r²SCAN", "starting_structure": "a calculated one from the Alexandria database"}, "values": {"filled_shells": {"Pd 4d": {"electrons_per_atom": 9.5, "centre_eV": -3.17, "lower_mark_eV": -5.0, "upper_mark_eV": -1.2}, "Cu 3d": {"electrons_per_atom": 9.8, "centre_eV": -2.7, "lower_mark_eV": -4.4, "upper_mark_eV": -1.6}, "Au 5d": {"electrons_per_atom": 9.7, "centre_eV": -5.28, "lower_mark_eV": -6.5, "upper_mark_eV": -2.4}}, "states_at_the_fermi_level_per_eV_per_atom": 0.23, "mean_states_per_eV_per_atom_in_ranges_from_the_fermi_level": {"−1.5 to 0 eV": 0.54, "−0.3 to 0 eV": 0.23, "0 to 0.3 eV": 0.23, "0 to 1.5 eV": 0.26}, "shares_at_the_fermi_level_percent": {"Cu 3d": 26, "Au 5d": 5, "Pd 4d": 4, "the rest": 66}, "states_at_the_fermi_level_per_eV_per_atom_of_its_element": {"Pd 4d": 0.14, "Cu 3d": 0.077, "Au 5d": 0.059}}, "ground_state": {"method": "r²SCAN", "program": "our DFT code", "energy_above_hull_meV_per_atom": 0, "magnetic_order": "none"}, "notes_on_the_results": {"notes": ["Within 1.5 eV of the Fermi level the density of states, per eV and atom and averaged over about 0.1 eV, is highest (1.73) at the lower end of that range. Within 1.5 eV of the Fermi level it is lowest (0.22) at +0.05 eV.", "The rest of the states lies in shells that aren't named, such as most elements' outer s, or in no orbital, as between the atoms. At the Fermi level it is so large that the named shells are a poor description. Most metals' empty p shells aren't projected on, so their neighbours' counts and shares take in part of that weight."]}, "run_times": {"this_property": ["Our DFT code, r²SCAN single point with density of states (16 atoms, 300 k-points, 1,620-point k-mesh for the density of states): 31 s on 16 vCPUs (AMD EPYC)."]}}